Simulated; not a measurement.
{"series": "Guests making the same hops into vacancies of amorphous Ni₅₀Ta₅₀, in which only the guest changes", "guest": "Ag", "host": "amorphous Ni₅₀Ta₅₀", "what": "One Ag atom on a site of Ni or Ta, hopping into a vacancy of that site's element beside it. A real glass needn't diffuse by vacancies, which can close up, above all when it's warm.", "method": "Plane-wave PAW DFT in our DFT code, in neutral cells at the host's own lattice, with a Gaussian smearing of 0.1 eV and no vibrational terms. r²SCAN relaxed the atoms to about 0.025 eV/Å, and ran climbing-image elastic bands to 0.06, at the one k-point (¼, ¼, ¼) and without the program's default test that a top has only one unstable direction. Its energies are single points with a search for lower electronic states, on a shifted 2×2×2 mesh, with a smooth cutoff centred on 510 eV, and are extrapolated to no smearing. PBEsol and RPBE have the same structures, scaled to the host's volume in that functional, with no relaxation or search of their own, so a very low barrier can come out negative. They start from r²SCAN's state, or for a foreign guest from V to Ni afresh, with a moment on it.", "search": "The learned potential PET-MAD-S 1.6 tried 96 random vacancies, each with up to three of its nearest like atoms. 76 stayed open at both ends of a hop with a barrier, and each took its easiest such hop. r²SCAN ran 12 of them for the host's own atom, and these are among those that it confirmed. So they aren't a fair sample of all its sites, and probably favour that atom over a guest. A guest starts from that atom's band. The potential also relaxed three bowed paths for it, and r²SCAN ran the lowest that went another way, if that was about as low. Other neighbours' hops, and the vacancy's way back round the guest, weren't tried.", "definitions": "The substitution energy is that of exchanging a host atom for the guest, with both elements as reservoirs. It and the binding count from any lower state to which the host relaxed once its atom was put back (host_settled_by_eV). A vacancy's formation energy is against its own element too. The binding is positive where the guest makes the vacancy cheaper to form. The barrier is the path's top over its start. The activation over the host's own atom is the guest's barrier, less that atom's on the same hop and less the binding. An element's reference is its crystal, relaxed in each functional: face-centred cubic Ag; face-centred cubic Ni (μB an atom: 0.7 in r²SCAN, 0.6 in PBEsol, 0.7 in RPBE); body-centred cubic Ta. A rate is (kT/h) exp(−barrier/kT), with that prefactor assumed, for a guest that is already at the start. It ignores the hop back, and so is no rate of diffusion. Neighbours lie within 0.45 Å of the sum of the two covalent radii. Charges and volumes are Bader's, and are null where the program warned of unstable basins at or beside the guest, and for Be, whose charges proved erratic. Moments are Hirshfeld's, and in a host that is otherwise no magnet a small one on the cell alone may be an artefact. atoms_near lists those within 3.6 Å of the guest, by their x, y and z from it in Å. band is at the one k-point, and gives each image's distance of the guest from its start in Å, and its energy in eV. Of the other bands, an unfinished one was usually stopped as too high, so its top is no saddle, and one to no well ends under 0.05 eV below its top. band's_warnings are the program's own codes. estimated_change_at_a_relaxed_volume_eV comes from the pressures and the bulk modulus, and isn't included in any value.", "lab_check": "This missed its check. In 14 cases in glasses of metals alone, changes between guests in the main method's mean activation over the host's own atom were set against those in measured activation energies of diffusion (Hahn et al., 1987; Dörner and Mehrer, 1991; Sharma et al., 1994; Faupel et al., 2003). They were off by a mean of 0.28 eV, or 99% of their measured size, and 3 of the 6 over 0.3 eV had the right sign. No barrier, binding, substitution energy or vacancy's energy was checked by itself.", "known_errors": "Sites differ, and one guest's barriers in one host scatter by a median 60% of their mean. A missed path leaves a barrier too high. Twice as many bowed paths from another seed moved 48 barriers by a mean of 0.000 eV (0.0% of their mean size). Going from the one k-point to the mesh moved 1309 barriers of voids and vacancies by a mean of 0.05 eV (5% of their mean size), and a 3×3×3 mesh then moved 16 voids' barriers by a mean of 0.02 eV (1% of their mean size). VASP's r²SCAN, on the same structures, differed from 23 barriers by a mean of 0.005 eV (0.5% of their mean size). The test of a top's order left 13 voids' barriers unchanged, 12 of them in metallic glasses. Three more, in trial cells of nitrides, gave no comparison, as the repeat found a lower start. No larger cell was tried.", "the_host": {"cells": "3 periodic cells with no surface, chosen from four or five for a low energy and no strong Bragg peak, though so small a cell can be partly ordered or demixed. Learned potentials quenched them from the melt (NEP89, under 1 GPa, at about 2 and 8 K/ps). The learned PET-MAD-S 1.6 annealed each briefly and kept whichever of 450 or more local disturbances, swaps of unlike atoms among them, lowered it, and r²SCAN relaxed it to about zero stress. Such a glass can still settle further, and a deposited film can be more porous, less pure or crystalline.", "atoms_in_a_cell": {"Ni": 50, "Ta": 50}, "in_r²SCAN_without_spin": {"density_g_cm3": 13.91, "one_cell's_rough_bulk_modulus_GPa": 230, "states_at_the_Fermi_level_per_eV_and_atom": 0.83, "mean_Bader_charges_e": {"Ni": -0.81, "Ta": 0.81}}}, "over_the_hops": {"on_Ni_sites": {"substitution_energy_eV": {"count": 2, "mean": {"r²SCAN": 1.82, "PBEsol": 1.67, "RPBE": 1.76}, "r²SCAN's_range": [1.61, 2.04], "r²SCAN's_standard_error": 0.22, "methods'_agreement_beyond_0.05_eV": {"on_each_member's_sign": {"agree": 2, "disagree": 0}, "on_each_pair's_order": {"agree": 1, "disagree": 0}}}, "binding_to_the_vacancy_eV": {"count": 2, "mean": {"r²SCAN": 0.22, "PBEsol": 0.22, "RPBE": 0.23}, "r²SCAN's_range": [0.17, 0.28], "r²SCAN's_standard_error": 0.05, "methods'_agreement_beyond_0.05_eV": {"on_each_member's_sign": {"agree": 2, "disagree": 0}, "on_each_pair's_order": {"agree": 1, "disagree": 0}}}, "barrier_eV": {"count": 2, "mean": {"PBEsol": 1.45, "RPBE": 1.26}, "r²SCAN's_range": [0.36], "r²SCAN's_standard_error": 1.07, "methods'_agreement_beyond_0.05_eV": {"on_each_member's_sign": {"agree": 2, "disagree": 0}, "on_each_pair's_order": {"agree": 1, "disagree": 0}}}, "activation_over_the_host's_own_atom_eV": {"count": 2, "mean": {"PBEsol": -0.27}, "r²SCAN's_range": [-0.85], "r²SCAN's_standard_error": 0.53, "methods'_agreement_beyond_0.05_eV": {"on_each_member's_sign": {"agree": 2, "disagree": 0}, "on_each_pair's_order": {"agree": 1, "disagree": 0}}}}, "on_Ta_sites": {"substitution_energy_eV": {"count": 2, "mean": {"r²SCAN": 0.91, "PBEsol": 0.73, "RPBE": 0.87}, "r²SCAN's_range": [0.89, 0.94], "r²SCAN's_standard_error": 0.02, "methods'_agreement_beyond_0.05_eV": {"on_each_member's_sign": {"agree": 2, "disagree": 0}, "on_each_pair's_order": {"agree": 0, "disagree": 0, "too_close_to_tell": 1}}}, "binding_to_the_vacancy_eV": {"count": 2, "mean": {"r²SCAN": 0.14, "PBEsol": 0.12, "RPBE": 0.19}, "r²SCAN's_range": [0.07, 0.2], "r²SCAN's_standard_error": 0.07, "methods'_agreement_beyond_0.05_eV": {"on_each_member's_sign": {"agree": 1, "disagree": 0, "too_close_to_tell": 1}, "on_each_pair's_order": {"agree": 1, "disagree": 0}}}, "barrier_eV": {"count": 2, "mean": {"r²SCAN": 0.18, "PBEsol": 0.18, "RPBE": 0.15}, "r²SCAN's_range": [0.16, 0.2], "r²SCAN's_standard_error": 0.02, "methods'_agreement_beyond_0.05_eV": {"on_each_member's_sign": {"agree": 2, "disagree": 0}, "on_each_pair's_order": {"agree": 0, "disagree": 0, "too_close_to_tell": 1}}}, "activation_over_the_host's_own_atom_eV": {"count": 2, "mean": {"r²SCAN": -0.16, "PBEsol": -0.07, "RPBE": -0.26}, "r²SCAN's_range": [-0.26, -0.06], "r²SCAN's_standard_error": 0.1, "methods'_agreement_beyond_0.05_eV": {"on_each_member's_sign": {"agree": 1, "disagree": 0, "too_close_to_tell": 1}, "on_each_pair's_order": {"agree": 1, "disagree": 0}}}}}, "hops": [{"hop": 1, "cell": 1, "between_sites_of": "Ni", "barrier_eV": {"r²SCAN": 0.36, "RPBE": 0.28}, "end_over_start_eV": {"r²SCAN": 0.23, "PBEsol": 0.18, "RPBE": 0.15}, "substitution_energy_eV": {"r²SCAN": 2.04, "PBEsol": 1.88, "RPBE": 1.96}, "binding_to_the_vacancy_eV": {"r²SCAN": 0.28, "PBEsol": 0.27, "RPBE": 0.27}, "activation_over_the_host's_own_atom_eV": {"r²SCAN": -0.85, "PBEsol": -0.81, "RPBE": -0.82}, "barrier_of_the_host's_own_atom_eV": {"r²SCAN": 0.93, "PBEsol": 0.86, "RPBE": 0.83}, "vacancy's_formation_energy_with_no_guest_eV": {"r²SCAN": 1.58, "PBEsol": 1.68, "RPBE": 1.55}, "log10_of_the_hop's_rate_per_s": {"100 °C": {"r²SCAN": 8.1, "PBEsol": 8.6, "RPBE": 9.1, "spread": 1.0}, "400 °C": {"r²SCAN": 10.5, "PBEsol": 10.7, "RPBE": 11.0, "spread": 0.5}}, "in_r²SCAN": {"with_no_vacancy": {"distance_from_the_site_Å": 0.1, "neighbours": {"Ni": {"count": 3, "shortest_Å": 2.44, "mean_Å": 2.67}, "Ta": {"count": 9, "shortest_Å": 2.63, "mean_Å": 2.88}}, "charge_e": -0.96, "volume_Å³": 17.4, "moment_μB": 0.0}, "at_the_start": {"neighbours": {"Ni": {"count": 1, "shortest_Å": 2.62, "mean_Å": 2.62}, "Ta": {"count": 9, "shortest_Å": 2.61, "mean_Å": 2.89}}, "charge_e": -1.02, "volume_Å³": 19.5, "moment_μB": 0.0}, "at_the_top": {"neighbours": {"Ta": {"count": 11, "shortest_Å": 2.68, "mean_Å": 3.08}}, "charge_e": -0.83, "volume_Å³": 20.0, "moment_μB": 0.0, "atoms_near": "Ta 0.81 0.97 -2.36; Ta 0.49 -2.23 1.41; Ta -1.53 2.24 0.60; Ta -1.76 -0.15 2.15; Ta 2.00 -1.65 -1.39; Ta 2.86 0.90 -0.23; Ta -2.82 -0.25 -1.40; Ni 0.03 1.58 2.82; Ni -1.47 2.10 -2.06; Ta 1.45 2.83 0.90; Ta -2.21 -2.60 0.07; Ni 0.32 -3.31 -0.83; Ta 2.33 0.33 2.70; Ta -1.09 -2.20 -2.62"}, "moving_most_across_the_top": "the guest", "at_the_end": {"neighbours": {"Ni": {"count": 2, "shortest_Å": 3.01, "mean_Å": 3.06}, "Ta": {"count": 9, "shortest_Å": 2.69, "mean_Å": 2.94}}, "charge_e": -0.82, "volume_Å³": 19.8, "moment_μB": 0.0}, "jump_Å": 1.48, "neighbours_left_behind": 4, "other_atoms_that_moved_over_1_Å": [], "band": [[0.0, 0.0], [0.2, 0.05], [0.4, 0.17], [0.6, 0.31], [0.9, 0.37], [1.1, 0.33], [1.5, 0.25]], "moved_with_spin": false, "rise_in_the_cell's_pressure_from_start_to_top_GPa": -0.06, "estimated_change_at_a_relaxed_volume_eV": {"barrier": 0.0}}}, {"hop": 2, "cell": 1, "between_sites_of": "Ni", "barrier_eV": {"PBEsol": 2.57, "RPBE": 2.24}, "end_over_start_eV": {"r²SCAN": 2.23, "PBEsol": 2.35, "RPBE": 2.09}, "substitution_energy_eV": {"r²SCAN": 1.61, "PBEsol": 1.47, "RPBE": 1.56}, "binding_to_the_vacancy_eV": {"r²SCAN": 0.17, "PBEsol": 0.18, "RPBE": 0.19}, "activation_over_the_host's_own_atom_eV": {"PBEsol": 0.27, "RPBE": 0.17}, "barrier_of_the_host's_own_atom_eV": {"r²SCAN": 2.12, "PBEsol": 2.13, "RPBE": 1.87}, "vacancy's_formation_energy_with_no_guest_eV": {"r²SCAN": 0.81, "PBEsol": 0.81, "RPBE": 0.8}, "log10_of_the_hop's_rate_per_s": {"100 °C": {"r²SCAN": -20.9, "PBEsol": -21.9, "RPBE": -17.3, "spread": 4.6}, "400 °C": {"r²SCAN": -5.6, "PBEsol": -6.1, "RPBE": -3.6}}, "in_r²SCAN": {"with_no_vacancy": {"distance_from_the_site_Å": 0.4, "neighbours": {"Ni": {"count": 6, "shortest_Å": 2.47, "mean_Å": 2.61}, "Ta": {"count": 7, "shortest_Å": 2.69, "mean_Å": 2.97}}, "charge_e": -0.6, "volume_Å³": 16.3, "moment_μB": 0.0}, "at_the_start": {"neighbours": {"Ni": {"count": 5, "shortest_Å": 2.52, "mean_Å": 2.64}, "Ta": {"count": 7, "shortest_Å": 2.69, "mean_Å": 2.93}}, "charge_e": -0.74, "volume_Å³": 17.5, "moment_μB": 0.0, "atoms_near": "Ni 1.12 -1.70 -1.48; Ni -2.41 -0.04 0.76; Ni -1.70 1.73 -0.83; Ni 2.56 0.30 -0.65; Ta -0.75 1.50 2.11; Ta 1.59 -1.82 1.21; Ta 0.97 0.93 -2.42; Ni -1.57 0.00 -2.46; Ta -1.23 -2.53 -0.98; Ta 2.07 1.42 1.74; Ta -1.22 -2.02 2.00; Ta 0.74 3.08 -0.14"}, "at_the_top": {"neighbours": {"Ni": {"count": 2, "shortest_Å": 2.63, "mean_Å": 2.69}, "Ta": {"count": 8, "shortest_Å": 2.52, "mean_Å": 2.94}}, "charge_e": -0.7, "volume_Å³": 18.1, "moment_μB": 0.0, "atoms_near": "Ta -1.53 2.00 -0.06; Ta 1.51 -2.03 -0.38; Ni -2.23 -0.34 -1.35; Ta 2.08 1.73 0.30; Ni 1.90 0.60 -1.89; Ta -1.49 -2.27 0.45; Ta -0.60 -0.47 2.81; Ta 2.24 -0.46 2.16; Ni 0.65 -1.23 -2.89; Ni 0.57 -2.60 1.90; Ni 3.39 -0.51 -0.07; Ta -3.10 -0.36 1.45; Ta 0.33 2.15 2.67"}, "moving_most_across_the_top": "the guest", "at_the_end": {"neighbours": {"Ni": {"count": 2, "shortest_Å": 2.73, "mean_Å": 2.78}, "Ta": {"count": 8, "shortest_Å": 2.51, "mean_Å": 2.74}}, "charge_e": -1.12, "volume_Å³": 18.4, "moment_μB": 0.0}, "jump_Å": 2.35, "neighbours_left_behind": 7, "other_atoms_that_moved_over_1_Å": [], "band": [[0.0, 0.0], [0.2, 0.14], [0.5, 0.79], [1.1, 1.92], [1.7, 2.39], [2.0, 2.32], [2.3, 2.21], [2.4, 2.14], [2.4, 2.17]], "band's_warnings": ["neb_end_point"], "moved_with_spin": false, "rise_in_the_cell's_pressure_from_start_to_top_GPa": 1.1, "estimated_change_at_a_relaxed_volume_eV": {"barrier": 0.0}}}, {"hop": 3, "cell": 2, "between_sites_of": "Ta", "barrier_eV": {"r²SCAN": 0.2, "PBEsol": 0.19, "RPBE": 0.17}, "end_over_start_eV": {"r²SCAN": -0.11, "PBEsol": -0.09, "RPBE": -0.08}, "substitution_energy_eV": {"r²SCAN": 0.89, "PBEsol": 0.71, "RPBE": 0.85}, "binding_to_the_vacancy_eV": {"r²SCAN": 0.2, "PBEsol": 0.22, "RPBE": 0.25}, "activation_over_the_host's_own_atom_eV": {"r²SCAN": -0.26, "PBEsol": -0.2, "RPBE": -0.34}, "barrier_of_the_host's_own_atom_eV": {"r²SCAN": 0.25, "PBEsol": 0.17, "RPBE": 0.26}, "vacancy's_formation_energy_with_no_guest_eV": {"r²SCAN": 1.51, "PBEsol": 1.63, "RPBE": 1.46}, "log10_of_the_hop's_rate_per_s": {"100 °C": {"r²SCAN": 10.2, "PBEsol": 10.3, "RPBE": 10.6, "spread": 0.4}, "400 °C": {"r²SCAN": 11.7, "PBEsol": 11.7, "RPBE": 11.9, "spread": 0.2}}, "in_r²SCAN": {"with_no_vacancy": {"distance_from_the_site_Å": 0.2, "neighbours": {"Ni": {"count": 4, "shortest_Å": 2.52, "mean_Å": 2.71}, "Ta": {"count": 10, "shortest_Å": 2.64, "mean_Å": 3.05}}, "charge_e": -0.7, "volume_Å³": 17.2, "moment_μB": 0.0}, "at_the_start": {"neighbours": {"Ni": {"count": 3, "shortest_Å": 2.54, "mean_Å": 2.63}, "Ta": {"count": 8, "shortest_Å": 2.74, "mean_Å": 3.03}}, "charge_e": -0.51, "volume_Å³": 18.8, "moment_μB": 0.0, "atoms_near": "Ni -1.29 -2.18 0.19; Ni -2.07 1.30 -0.95; Ni 2.04 1.81 -0.12; Ta -0.25 2.73 0.08; Ta 2.80 -0.59 -0.08; Ta 0.93 -2.15 -1.77; Ta -1.45 -0.65 2.53; Ta 1.09 -2.26 1.64; Ta 1.21 0.37 2.81; Ni -2.43 1.49 1.39; Ta -1.84 -1.34 -2.23; Ta -3.39 -0.66 0.01"}, "at_the_top": {"neighbours": {"Ni": {"count": 3, "shortest_Å": 2.6, "mean_Å": 2.67}, "Ta": {"count": 5, "shortest_Å": 2.76, "mean_Å": 2.94}}, "charge_e": -0.39, "volume_Å³": 18.8, "moment_μB": 0.0, "atoms_near": "Ni -2.28 1.25 -0.08; Ni 1.94 1.70 0.69; Ni -1.38 -2.16 0.93; Ta 0.84 -2.38 -1.10; Ta -0.39 2.57 0.95; Ta 2.68 -0.72 0.66; Ta -2.03 -1.49 -1.51; Ni 1.88 -0.27 -2.52; Ni -1.78 0.67 -2.57; Ni -1.12 2.74 -1.51; Ta 0.91 -2.32 2.33; Ni -0.15 -1.00 -3.36"}, "moving_most_across_the_top": "the guest", "at_the_end": {"neighbours": {"Ni": {"count": 7, "shortest_Å": 2.61, "mean_Å": 2.78}, "Ta": {"count": 6, "shortest_Å": 2.8, "mean_Å": 2.95}}, "charge_e": -0.42, "volume_Å³": 17.9, "moment_μB": 0.0}, "jump_Å": 1.7, "neighbours_left_behind": 5, "other_atoms_that_moved_over_1_Å": [], "band": [[0.0, 0.0], [0.3, 0.06], [0.8, 0.14], [1.1, 0.1], [1.3, -0.02], [1.6, -0.14], [1.7, -0.16]], "moved_with_spin": false, "rise_in_the_cell's_pressure_from_start_to_top_GPa": -0.06, "estimated_change_at_a_relaxed_volume_eV": {"barrier": 0.0}}}, {"hop": 4, "cell": 3, "between_sites_of": "Ta", "barrier_eV": {"r²SCAN": 0.16, "PBEsol": 0.17, "RPBE": 0.13}, "end_over_start_eV": {"r²SCAN": -0.56, "PBEsol": -0.61, "RPBE": -0.56}, "substitution_energy_eV": {"r²SCAN": 0.94, "PBEsol": 0.75, "RPBE": 0.88}, "binding_to_the_vacancy_eV": {"r²SCAN": 0.07, "PBEsol": 0.02, "RPBE": 0.13}, "activation_over_the_host's_own_atom_eV": {"r²SCAN": -0.06, "PBEsol": 0.05, "RPBE": -0.18}, "barrier_of_the_host's_own_atom_eV": {"r²SCAN": 0.15, "PBEsol": 0.1, "RPBE": 0.17}, "vacancy's_formation_energy_with_no_guest_eV": {"r²SCAN": 2.99, "PBEsol": 3.06, "RPBE": 2.75}, "log10_of_the_hop's_rate_per_s": {"100 °C": {"r²SCAN": 10.8, "PBEsol": 10.6, "RPBE": 11.2, "spread": 0.6}, "400 °C": {"r²SCAN": 12.0, "PBEsol": 11.9, "RPBE": 12.2, "spread": 0.3}}, "in_r²SCAN": {"with_no_vacancy": {"distance_from_the_site_Å": 0.1, "neighbours": {"Ni": {"count": 5, "shortest_Å": 2.49, "mean_Å": 2.69}, "Ta": {"count": 8, "shortest_Å": 2.78, "mean_Å": 2.99}}, "charge_e": -0.58, "volume_Å³": 16.7, "moment_μB": 0.0}, "at_the_start": {"neighbours": {"Ni": {"count": 5, "shortest_Å": 2.49, "mean_Å": 2.63}, "Ta": {"count": 7, "shortest_Å": 2.82, "mean_Å": 3.08}}, "charge_e": -0.33, "volume_Å³": 18.3, "moment_μB": 0.0, "atoms_near": "Ni 1.02 1.69 1.51; Ni -1.65 -0.70 -1.84; Ni -0.10 -2.49 -0.72; Ni -0.02 0.98 -2.55; Ni 0.38 2.65 -0.69; Ta 1.69 -1.92 1.18; Ta -1.47 2.01 1.72; Ta -2.99 -0.26 0.39; Ta -2.03 1.99 -1.27; Ta 0.36 -0.05 3.11; Ta -1.09 -2.47 1.67; Ta 0.47 -1.35 -2.94; Ni 2.28 -2.37 -1.37; Ni -2.33 -0.46 2.67"}, "at_the_top": {"neighbours": {"Ni": {"count": 6, "shortest_Å": 2.49, "mean_Å": 2.7}, "Ta": {"count": 6, "shortest_Å": 2.76, "mean_Å": 3.29}}, "charge_e": -0.16, "volume_Å³": 18.6, "moment_μB": 0.0, "atoms_near": "Ni 0.24 1.67 1.84; Ni -0.77 0.98 -2.28; Ni -0.82 -2.47 -0.34; Ni -0.36 2.65 -0.37; Ta 1.01 -2.01 1.60; Ni -2.31 -0.66 -1.41; Ta -0.26 -1.37 -2.62; Ni 1.55 -2.35 -1.00; Ni 2.22 2.36 0.61; Ta 2.54 0.39 2.29; Ta -0.35 -0.08 3.46; Ta -2.75 1.96 -0.91; Ni 3.22 -1.29 0.59; Ta -2.20 1.97 2.05"}, "moving_most_across_the_top": "the guest", "at_the_end": {"neighbours": {"Ni": {"count": 8, "shortest_Å": 2.69, "mean_Å": 2.77}, "Ta": {"count": 6, "shortest_Å": 3.04, "mean_Å": 3.14}}, "charge_e": -0.23, "volume_Å³": 17.9, "moment_μB": 0.0}, "jump_Å": 2.28, "neighbours_left_behind": 7, "other_atoms_that_moved_over_1_Å": [], "band": [[0.0, 0.0], [0.5, 0.12], [0.8, 0.16], [1.1, 0.11], [1.6, -0.19], [2.1, -0.49], [2.3, -0.56]], "moved_with_spin": false, "rise_in_the_cell's_pressure_from_start_to_top_GPa": -0.06, "estimated_change_at_a_relaxed_volume_eV": {"barrier": 0.0}}}], "run_times": ["r²SCAN relaxations and elastic bands in our DFT code, for a hop into a vacancy, 7 runs (99 atoms): 27 to 48 s each on one H100.", "searches for lower electronic states, and single points in r²SCAN, PBEsol and RPBE, in our DFT code, 6 runs (99 to 100 atoms): 58 to 183 s each on one H200.", "a search for paths on the learned potential PET-MAD-S 1.6, 4 runs (99 atoms): 251 to 699 s each on 4 vCPUs (AMD EPYC, Intel Xeon).", "searches for lower electronic states, and single points in r²SCAN, PBEsol and RPBE, in our DFT code, 9 runs (99 to 100 atoms): 57 to 195 s each on one H100.", "r²SCAN relaxations in our DFT code, of a guest on the host's site, 4 runs (100 atoms): 269 to 431 s each on 8 vCPUs (AMD EPYC).", "r²SCAN relaxations and elastic bands in our DFT code, for a hop into a vacancy (99 atoms): 27 s on one H200.", "r²SCAN relaxation of an element's crystal in our DFT code, 3 runs (1 atoms): 7 to 11 s each on 8 vCPUs (AMD EPYC).", "PBEsol relaxation of an element's crystal in our DFT code, 3 runs (1 atoms): 6 to 8 s each on 8 vCPUs (AMD EPYC).", "RPBE relaxation of an element's crystal in our DFT code, 3 runs (1 atoms): 7 to 9 s each on 8 vCPUs (AMD EPYC)."]}